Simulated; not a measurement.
{"formula": "CaNi6Si4", "space_group": "P-6m2", "property": "plasma frequency and Fermi velocity", "method": {"name": "r²SCAN", "program": "The DFT code and BoltzTraP2 26.3.1", "known_error": "In our tests on 28 metals, its plasma frequencies missed the measured ones by 13% in the median and were mostly too high, most of all in the magnets Fe and FeSn, at 1.7 and 2.6 times the measured."}, "notes": ["BoltzTraP2 interpolated the bands from 792 irreducible k-points. The sums over the Fermi surface are at 300 K, without spin–orbit coupling. The plasma frequency is Drude's, unscreened. All electrons are taken to have one mean free path λ, which isn't calculated. Correlations that make electrons heavier are left out."], "structure": {"cell": {"a": 6.578, "c": 3.66}, "sites": [["Ca", "1a", 0, 0, 0], ["Ni", "3j", 0.5349, 0.4651, 0], ["Ni", "3k", 0.2057, 0.7943, 0.5], ["Si", "1c", "1/3", "2/3", 0], ["Si", "3k", 0.8032, 0.1968, 0.5]], "relaxed_in": "r²SCAN", "starting_structure": "a calculated one from the Alexandria database"}, "values": {"plasma_frequency_eV": 3.34, "rms_fermi_velocity_1e5_m_per_s": 3.39, "resistivity_times_mean_free_path_1e-16_ohm_m2": 16.4, "lowest_plasma_frequency_eV": 2.97, "highest_plasma_frequency_eV": 3.98, "resistivity_times_mean_free_path_along_best_axis_1e-16_ohm_m2": 12.2, "resistivity_times_mean_free_path_along_worst_axis_1e-16_ohm_m2": 19.9}, "ground_state": {"method": "r²SCAN", "program": "dft", "energy_above_hull_meV_per_atom": 3, "magnetic_order": "none"}, "notes_on_the_results": {"notes": ["The plasma frequency is 2.97 eV in the ab plane and 3.98 along c, with a root mean square of 3.34. On their own k-mesh, these sums have 0.46 states per eV and atom at the Fermi level.", "The resistivity times λ is 19.9 × 10⁻¹⁶ Ω m² in the ab plane and 12.2 along c, with a harmonic mean of 16.4."]}, "run_times": {"this_property": ["r²SCAN single point with band energies (11 atoms, 396 k-points, bands at 56 k-points): 26 s on 4 vCPUs (AMD EPYC).", "r²SCAN single point with band energies, 6 runs (11 atoms, 396 k-points): from 16 s (bands at 140 k-points) to 34 s (bands at 792 k-points) on 16 vCPUs (AMD EPYC), summing to 2.4 min.", "BoltzTraP2, band interpolation and Boltzmann transport, 4 runs (11 atoms, 7 bands): from 5 s (56 irreducible k-points) to 12 s (792 irreducible k-points) on 4 vCPUs, summing to 30 s.", "Together these used 41 vCPU-minutes."]}}